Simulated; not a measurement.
{"formula": "BaCa3Pt", "space_group": "I4mm", "property": "electric field gradients and quadrupole couplings", "method": {"name": "r²SCAN+rVV10", "program": "dft", "known_error": "These runs use's own PAW data, which differ from the ground state's."}, "notes": ["The gradients are for atoms at rest. Vzz is the tensor's principal value of largest size. A coupling is the size of eQVzz/h, for the isotope's tabulated quadrupole moment Q (Stone, IAEA, INDC(NDS)-0833, 2021). A site's number counts its element's sites in the structure's order.", "Spin–orbit coupling is left out, which can move the gradients at and beside Pt. In our tests it moved some heavy elements' by next to nothing, and Bi's in Bi₂Se₃ by over half.", "We haven't compared a gradient at Pt with measurement, so the known error doesn't cover it."], "caution": "Some of these results are doubtful; see the notes after them.", "values": {"sites": {"Ba": {"Vzz_1e21_V_per_m2": -1.76, "asymmetry": 0.0, "isotope": "137Ba", "quadrupole_coupling_size_MHz": 10.1, "highest_NQR_line_MHz": 5.03}, "Ca1": {"Vzz_1e21_V_per_m2": -2.58, "asymmetry": 0.0, "isotope": "43Ca", "quadrupole_coupling_size_MHz": 2.54, "highest_NQR_line_MHz": 0.545}, "Ca2": {"Vzz_1e21_V_per_m2": -4.73, "asymmetry": 0.06, "isotope": "43Ca", "quadrupole_coupling_size_MHz": 4.67, "highest_NQR_line_MHz": 1.0}, "Pt": {"Vzz_1e21_V_per_m2": 8.18, "asymmetry": 0.0, "Vzz_axis": "along c (along its bonds to Ba and Ca)"}}}, "structure": {"cell": {"a": 5.722, "c": 11.895}, "sites": [["Ba", "2a", 0, 0, 0], ["Ca", "2a", 0, 0, 0.4883], ["Ca", "4b", 0, 0.5, 0.2449], ["Pt", "2a", 0, 0, 0.255]], "relaxed_in": "r²SCAN+rVV10", "starting_structure": "a calculated one from the Alexandria database"}, "ground_state": {"method": "r²SCAN+rVV10", "program": "dft", "energy_above_hull_meV_per_atom": 39, "magnetic_order": null}, "notes_on_the_results": {"notes": ["By Löwdin's projections in the DFT code, Pt's d orbitals hold 9.18 electrons, and dxy + dx²−y² − (dxz + dyz)/2 − dz² is +0.03, with z along the axis of Vzz. These counts move charge from anions to cations, so they compare only between sites with like neighbours, and to about 0.03 electron. A positive imbalance makes Vzz more positive, but uneven p orbitals, which aren't counted, often outweigh it.", "The gradient at Pt is what is left of large parts that cancel.", "At Ba, Ca1 and Ca2, a coarser mesh of k-points may change the gradient by up to a quarter, or by 0.04 × 10²¹ V/m² where it is small."]}, "run_times": {"this_property": ["r²SCAN+rVV10 single point with electric field gradients (5 atoms, 2,025 k-points): 26 s on 4 vCPUs (AMD EPYC).", "r²SCAN+rVV10 single point with electric field gradients on a coarser k-mesh as a check (5 atoms, 972 k-points): 46 s on 4 vCPUs (Intel Xeon).", "r²SCAN+rVV10 single point (5 atoms, 432 k-points): 23 s on 4 vCPUs (AMD EPYC).", "Together these used 6.3 vCPU-minutes."]}}